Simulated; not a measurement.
{"formula": "MgHgSi2As4", "space_group": "I-4", "property": "Pockels effect", "method": {"name": "r²SCAN perturbation theory for χ⁽²⁾, the Raman tensors, the Born charges and the vibrations at Γ, in a clamped cell at 0 K and at low optical frequency", "program": "The DFT code, with our own scripts for combining those by Veithen, Gonze and Ghosez's formula", "known_error": "In our tests on three crystals whose gaps in r²SCAN are under 1.5 eV, CdSe's r was 0.9 times the measured one, GaAs's 1.4 times, and CuCl's had the wrong sign."}, "notes": ["r is in Voigt's notation, with x, y and z along a, b and c. Symmetry gives the entries that aren't listed, and all change sign in the inverted crystal.", "Each largest value is over all polarisations of the light and directions of the field. The field's sense, which isn't given, is the one that makes r positive, and its parts' signs follow that.", "A field E changes the refractive index n by −n³rE/2.", "The tests that give the known error had no compound of Hg.", "The values leave out spin–orbit coupling."], "caution": "The crystal's structure or ground state is in some doubt; see the notes after the results.", "values": {"largest_r_pm_per_V": 4.78, "largest_n3r_pm_per_V": 188, "largest_n3r_over_the_permittivity_along_the_field_pm_per_V": 12.9, "of_the_largest_r": {"light_polarised": "at θ = 57° from z and φ = −43° from x", "field": "at θ = 49° from z and φ = −41° from x", "electrons_part_pm_per_V": 4.47, "ions_part_pm_per_V": 0.31, "clamped_permittivity_along_the_field": 14.8, "vibrations_that_give_most": [{"frequency_cm-1": 54, "part_pm_per_V": 0.48, "kinetic_energy": "56% on Hg, 30% on As and 11% on Si"}, {"frequency_cm-1": 48, "part_pm_per_V": 0.38, "kinetic_energy": "44% on As and 43% on Hg"}, {"frequency_cm-1": 125, "part_pm_per_V": -0.22, "kinetic_energy": "71% on As and 14% on Si"}]}, "of_the_largest_n3r_over_the_permittivity": {"light_polarised": "at θ = 65° from z and φ = −43° from x", "field": "at θ = 36° from z and φ = −41° from x", "refractive_index": 3.406, "r_pm_per_V": 4.71, "electrons_part_pm_per_V": 4.3, "ions_part_pm_per_V": 0.41, "clamped_permittivity_along_the_field": 14.5, "vibrations_that_give_most": [{"frequency_cm-1": 54, "part_pm_per_V": 0.68, "kinetic_energy": "56% on Hg, 30% on As and 11% on Si"}, {"frequency_cm-1": 48, "part_pm_per_V": 0.25, "kinetic_energy": "44% on As and 43% on Hg"}]}, "r_pm_per_V": {"r63": -4.36, "r41": -3.99, "r51": 0.44, "r13": 0.32}, "electrons_parts_pm_per_V": {"r63": -3.77, "r41": -3.92, "r51": 0.44, "r13": 0.42}, "ions_parts_pm_per_V": {"r63": -0.59, "r41": -0.06, "r51": 0.0, "r13": -0.1}, "refractive_indices_for_light_polarised": {"across c": 3.419, "along c": 3.35}}, "structure": {"cell": {"a": 5.901, "c": 10.878}, "sites": [["Mg", "2a", 0, 0, 0], ["Hg", "2c", 0, 0.5, 0.25], ["Si", "2b", 0, 0, 0.5], ["Si", "2d", 0, 0.5, 0.75], ["As", "8g", 0.2115, 0.2543, 0.6225]], "relaxed_in": "r²SCAN", "starting_structure": "a calculated one from the Open Quantum Materials Database"}, "ground_state": {"method": "r²SCAN", "program": "dft", "energy_above_hull_meV_per_atom": 17, "magnetic_order": "none"}, "notes_on_the_results": {"notes": ["The electrons' response keeps r²SCAN's own gap, which is about 1.1 eV on its k-mesh, though a mesh can miss the band edges. The cell is clamped, as above its acoustic resonances, so the part that a piezoelectric strain adds is left out.", "The product n³r is largest for about the same light and field as r.", "The remaining notes are on the crystal's structure and ground state.", "Without spin–orbit coupling, a narrow gap in r²SCAN of a compound of Sb, Te, Hg or Tl can be too wide as well as too narrow."]}, "run_times": {"this_property": ["r²SCAN DFPT Raman tensors and χ⁽²⁾ with their ground state (8 atoms, 4×4×4 k-mesh, 11×11×11 k-mesh for the density and further k-points of its own for the field's response): 14 min on 16 vCPUs (AMD EPYC).", "r²SCAN DFPT Γ-point phonons, permittivity and Born charges with their ground state (8 atoms, 128 k-points, 9×9×9 k-mesh for the density and further k-points of its own for the field's response): 1.9 min on 16 vCPUs (AMD EPYC).", "Together these used 4.4 vCPU-hours."]}}